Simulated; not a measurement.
{"formula": "Cs4Dy3HoSe8", "space_group": "R-3m", "property": "relaxed structure and formation energy", "method": {"name": "r²SCAN+rVV10", "program": "our DFT code"}, "notes": ["A learned potential took the relaxation's first steps, and DFT finished it. No distortion of lower symmetry was looked for, except any that an order of spins or orbitals brings, so the crystal may be unstable against one.", "The hull is built from a list of measured and predicted phases of these elements, in the same method. Most of those were relaxed by a learned potential and then loosely by DFT, which in a few left the potential's cell as it was.", "A label such as Cs1 counts that element's sites, in the structure's order.", "The formation energy is relative to bcc Cs, hcp Dy (taken without spin, though weak 5d moments would lower that metal by about 20 meV per atom in r²SCAN with 4f frozen), hcp Ho (taken without spin, though weak 5d moments would lower that metal by about 20 meV per atom in r²SCAN with 4f frozen) and trigonal Se.", "Our list of phases has no other structure of this formula, so none was compared.", "Dy and Ho are calculated as trivalent, with their 4f electrons held in the core, so those moments and levels are left out. Their PAW files are pslibrary's, regenerated with an added f projector that was set by agreement with VASP.", "Holding 4f in the core leaves false steps in formation energy from one lanthanide to the next. The energy above the hull mostly cancels these steps. A frozen 4f shell overstates the lanthanides' contraction. In our r²SCAN tests against measured cells, insulators' volumes were typically 2% too large with Pr or Nd and 1 to 2% too small with Dy to Tm, against 0.5% too large with Y, La or Lu.", "The gap in r²SCAN+rVV10 is usually too narrow, but the 4f levels that are left out, above all Pr's and Tb's, can really lie inside a wide gap, and make the real one narrower still."], "caution": "Some of these results are doubtful; see the notes after them.", "structure": {"cell": {"a": 8.392, "c": 24.925}, "sites": [["Cs", "3a", 0, 0, 0], ["Cs", "9e", 0.5, 0, 0], ["Dy", "9d", 0.5, 0, 0.5], ["Ho", "3b", 0, 0, 0.5], ["Se", "6c", 0, 0, 0.2289], ["Se", "18h", 0.1662, 0.8338, 0.5621]], "relaxed_in": "r²SCAN+rVV10", "before_relaxation": {"source": "a calculated one from the Alexandria database", "space_group": "R-3m", "cell": {"a": 8.525, "c": 25.119}, "sites": [["Cs", "3a", 0, 0, 0], ["Cs", "9e", 0.5, 0, 0], ["Dy", "9d", 0.5, 0, 0.5], ["Ho", "3b", 0, 0, 0.5], ["Se", "6c", 0, 0, 0.2285], ["Se", "18h", 0.1662, 0.8338, 0.5617]]}}, "values": {"formation_energy_eV_per_atom": -2.042, "energy_above_hull_meV_per_atom": 3, "band_gap_eV": 2.08, "density_g_per_cm3": 5.95, "volume_Å3_per_atom": 31.67, "magnetic_order_without_4f_moments": "none", "dimensions_of_bonding": 3, "is_polar": false, "nearest_neighbours_Å": {"Ho–Se": 2.87, "Dy–Se": 2.88, "Cs–Se": 3.56}, "neighbours": {"Cs1": "6 Se at 3.56 Å", "Cs2": "6 Se at 3.56 Å", "Dy": "6 Se at 2.88 Å [DySe₆ octahedron, angles 86 to 94°]", "Ho": "6 Se at 2.87 Å [HoSe₆ octahedron, angles 86 to 94°]", "Se1": "3 Dy at 2.88 Å and 3 Cs at 3.56 Å", "Se2": "1 Ho at 2.87 Å, 2 Dy at 2.88 Å and 3 Cs at 3.56 Å"}, "lowest_mixture_of_other_formulas": [{"formula": "CsDySe2", "space_group": "P6_3/mmc", "share_of_atoms": 0.75, "formation_energy_eV_per_atom": -2.046, "structure_is_by_analogy": true}, {"formula": "CsHoSe2", "space_group": "P6_3/mmc", "share_of_atoms": 0.25, "formation_energy_eV_per_atom": -2.042, "structure_is_by_analogy": true}], "energy_above_that_mixture_meV_per_atom": 3}, "notes_on_the_results": {"notes": ["Through its 6 Se, Dy shares edges with 4 Dy and 2 Ho. Through its 6 Se, Ho shares edges with 6 Dy. That count leaves out Cs.", "No moments survive from a start with parallel spins.", "Whether the band gap is direct is left open, since the calculated cell is nearly 4 copies of a smaller one, whose bands it folds together."], "on_the_method": {"known_error": "On compounds with a large volume per atom in our tests, it missed measured formation enthalpies by 0.06 eV per atom and volumes by 1.7% on average. Its competing phases and elements may have used any of our builds. Put on one zero, their energies agreed within 0.13 meV per atom in nine of ten, but about one magnetic run in fifty ended in another state."}}, "run_times": {"relaxation_and_ground_state": ["The learned potential PET-OMat, first guess at the structure, which DFT may not use (16 atoms): 11 s on 4 vCPUs (AMD EPYC).", "Our DFT code, r²SCAN+rVV10 single point (16 atoms, 25 k-points, spin-polarised): 10 s on 4 vCPUs (AMD EPYC).", "Our DFT code, r²SCAN+rVV10 single point (16 atoms, 108 k-points): 6 s on 16 vCPUs (AMD EPYC).", "Our DFT code, r²SCAN+rVV10 relaxation (16 atoms, 25 k-points, 4 steps): 5 s on 16 vCPUs (AMD EPYC).", "Our DFT code, r²SCAN+rVV10 single point with band energies (16 atoms, 25 k-points, bands at 28 k-points): 12 s on 16 vCPUs (Intel Xeon).", "Our DFT code, r²SCAN+rVV10 single point with band energies (16 atoms, 25 k-points, bands at 3 k-points): 7 s on 4 vCPUs (AMD EPYC).", "Together these used 8.0 vCPU-minutes."]}}